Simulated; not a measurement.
{"formula": "Y2Ru3Ir", "space_group": "P6_3/mmc", "property": "Mössbauer parameters", "of": {"nucleus": "193Ir"}, "method": {"name": "r²SCAN", "program": "dft", "known_error": "These runs use's own PAW data, which differ from the ground state's."}, "notes": ["Spin–orbit coupling is left out, which can move the gradients at and beside Ir. In our tests it moved some heavy elements' by next to nothing, and Bi's in Bi₂Se₃ by over half."], "caution": "The crystal's structure or ground state is in some doubt; see the notes after the results.", "structure": {"cell": {"a": 5.216, "c": 8.989}, "sites": [["Y", "4f", "1/3", "2/3", 0.0697], ["Ru", "6h", 0.829, 0.658, 0.25], ["Ir", "2a", 0, 0, 0]], "relaxed_in": "r²SCAN", "starting_structure": "a guess, made by putting other elements into another crystal's structure, and relaxing or resizing it with learned potentials"}, "values": {"sites": {"Ir": {"isomer_shift_mm_per_s": 1.31, "quadrupole_splitting_mm_per_s": -2.37, "Vzz_1e21_V_per_m2": -15.3, "asymmetry": 0, "Vzz_axis": "along c"}}}, "ground_state": {"method": "r²SCAN", "program": "dft", "energy_above_hull_meV_per_atom": 0, "magnetic_order": "none"}, "notes_on_the_results": {"notes": ["The parameters are for atoms at rest. Velocities are for the γ ray of 73 keV. The splitting has the sign of eQVzz, for the ground level's tabulated quadrupole moment Q of +751 mb (Stone, IAEA, INDC(NDS)-0833, 2021).", "By Löwdin's projections in the DFT code, Ir's d orbitals hold 7.95 electrons, and dxy + dx²−y² − (dxz + dyz)/2 − dz² is +0.20, with z along the axis of Vzz. These counts move charge from anions to cations, so they compare only between sites with like neighbours, and to about 0.03 electron. A positive imbalance makes Vzz more positive, but uneven p orbitals, which aren't counted, often outweigh it.", "The isomer shift is against Ir metal, from the density at the nucleus by a straight line that is fitted to the measured shifts of 7 sites. So few sites make the known error itself unsure, and five of them are complex ions, which we calculated in salts of our own choice.", "The remaining notes are on the crystal's structure and ground state.", "Learned potentials relaxed some other structures of this formula and put them higher, and DFT didn't calculate them, so one may still be lower."]}, "run_times": {"this_property": ["r²SCAN single point with electric field gradients (12 atoms, 1,008 k-points): 85 s on 4 vCPUs (Intel Xeon).", "r²SCAN single point with electric field gradients on a coarser k-mesh as a check (12 atoms, 600 k-points): 40 s on 4 vCPUs (Intel Xeon).", "r²SCAN single point (12 atoms, 600 k-points): 41 s on 4 vCPUs (Intel Xeon).", "Together these used 11 vCPU-minutes."]}}